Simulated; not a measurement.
{"formula": "K2Ag2ZrSe4", "space_group": "C222", "property": "refractive index and optical absorption", "method": {"name": "r²SCAN+rVV10 by independent particles, moved to HSE06's gap, without excitons, local fields, phonons or spin–orbit coupling", "program": "dft", "known_error": "In our tests on 54 crystals with direct gaps over 1.2 eV, it missed the refractive index measured below the gap by 3% on average, while Abbe numbers were about a quarter too high, and absorption near the edge was often only half the measured."}, "notes": ["The onsets share the error of HSE06's gap. In our tests on nine compounds of Cu with an early transition metal, HSE06 was usually too wide, by 0.3 eV on average, and in two such oxides of Ag it was within 0.25.", "Coordinates of k are in the reciprocal axes of the conventional cell.", "The remaining notes are on the crystal's structure and ground state.", "r²SCAN+rVV10 puts Cu's and Ag's filled d levels too high, so such a compound's gap is typically 0.6 to 1.1 eV too narrow, and can close."], "structure": {"cell": {"a": 6.131, "b": 13.587, "c": 6.113}, "sites": [["K", "4k", 0.25, 0.25, 0.2605], ["Ag", "2a", 0, 0, 0], ["Ag", "2c", 0.5, 0, 0.5], ["Zr", "2b", 0, 0.5, 0], ["Se", "8l", 0.235, 0.3864, 0.7652]], "relaxed_in": "r²SCAN+rVV10", "starting_structure": "a calculated one from the Open Quantum Materials Database"}, "values": {"refractive_index_at_long_wavelengths": 2.34, "electronic_permittivity": 5.46, "refractive_index_at_589_nm": 2.52, "refractive_index_at_589_nm_by_polarisation": {"along a": 2.52, "along b": 2.54, "along c": 2.5}, "birefringence_at_long_wavelengths": 0.008, "birefringence_at_589_nm": 0.037, "abbe_number": null, "onset_of_direct_absorption_at_1_per_μm_eV": 2.82, "onset_above_band_gap_eV": 0.43, "onset_of_direct_absorption_at_10_per_μm_eV": 3.3, "direct_absorption_at_589_nm_per_μm": 0, "efficiency_of_an_ideal_solar_cell_0.5_μm_thick_by_direct_absorption_percent": 6.1}, "ground_state": {"method": "r²SCAN+rVV10", "program": "dft", "energy_above_hull_meV_per_atom": 27, "magnetic_order": "none"}, "notes_on_the_results": {"notes": ["Every transition is moved up by 0.52 eV, which makes the least direct gap 2.70 eV, as in HSE06. The band gap in HSE06 is 2.40 eV, and without phonons nothing is absorbed between the two.", "The transition across r²SCAN+rVV10's least direct gap, at the zone-boundary point k = (0, 0, 0.5), is weak: its Kane energy 2|p|²/m is 0.30 eV, as a mean over polarisations (0.90 along a, 0.00 along b and 0.00 along c). The first transition at that point whose mean Kane energy is 1 eV or more lies 1.61 eV higher.", "Some polarisation reaches 1 per μm at 2.74 eV, and at 3.14 eV all of them do, a spread of 0.40 eV. By axis, it is first reached at 2.74 eV along a, 2.82 eV along b and 3.14 eV along c.", "Up to 10 eV, the mean ε₂, smoothed by 0.1 eV, has peaks of 8.6 at 4.1 eV and 5.4 at 7.5 eV.", "The mean index rises by 0.1837 from 656 to 486 nm, for an Abbe number of 8.3, which doesn't count, since the crystal absorbs at or near those wavelengths.", "Sunlight (AM1.5G) offers 7.6 mA/cm² above the band gap of 2.40 eV, of which a film 500 nm thick on a mirror, with no reflection at its front, absorbs 3.2 by direct transitions. With only the radiative loss of a perfect absorber with that gap, a film's efficiency would be 6.1%. With so indirect a gap a real film also absorbs with a phonon's help, as silicon does, and could be far more efficient."]}, "run_times": {"this_property": ["HSE06 single point with band energies (9 atoms, 36 k-points, bands at 4 k-points): 16 s on 16 vCPUs (AMD EPYC).", "r²SCAN+rVV10 single point with independent-particle optics (9 atoms, 64 k-points, 32-point k-mesh for the optics, 117 bands, k·p interpolation between the k-points): 90 s on 4 vCPUs (Intel Xeon).", "r²SCAN+rVV10 single point with independent-particle optics (9 atoms, 64 k-points, 1 k-point for the optics, 23 empty bands): 57 s on 4 vCPUs (Intel Xeon).", "Together these used 14 vCPU-minutes."]}}